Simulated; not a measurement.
{"formula": "ScZr", "space_group": "Cmcm", "property": "electric field gradients and quadrupole couplings", "method": {"name": "r²SCAN", "program": "dft", "known_error": "In our tests on 74 crystals, 83 quadrupole couplings of various elements lay typically 10% from the measured ones, and within 25% four times in five, though small ones can be far off."}, "notes": ["The gradients are for atoms at rest. Vzz is the tensor's principal value of largest size. A coupling is the size of eQVzz/h, for the isotope's tabulated quadrupole moment Q (Stone, IAEA, INDC(NDS)-0833, 2021)."], "caution": "Some of these results are doubtful; see the notes after them.", "structure": {"cell": {"a": 3.194, "b": 11.817, "c": 5.049}, "sites": [["Sc", "4c", 0, 0.1786, 0.25], ["Zr", "4c", 0, 0.4466, 0.25]], "relaxed_in": "r²SCAN", "starting_structure": "a calculated one from the Alexandria database"}, "values": {"sites": {"Sc": {"Vzz_1e21_V_per_m2": 1.14, "asymmetry": 0.51, "Vzz_axis": "along b (towards a neighbouring Zr)", "isotope": "45Sc", "quadrupole_coupling_size_MHz": 6.07, "highest_NQR_line_MHz": 1.27}, "Zr": {"Vzz_1e21_V_per_m2": -5.74, "asymmetry": 0.75, "isotope": "91Zr", "quadrupole_coupling_size_MHz": 24.4, "highest_NQR_line_MHz": 6.73}}}, "ground_state": {"method": "r²SCAN", "program": "dft", "energy_above_hull_meV_per_atom": 9, "magnetic_order": "none"}, "notes_on_the_results": {"notes": ["At Zr, a coarser mesh of k-points may change the gradient by up to a quarter, or by 0.04 × 10²¹ V/m² where it is small."]}, "run_times": {"this_property": ["r²SCAN single point with electric field gradients, 2 runs (4 atoms): 21 s (3,920 k-points) and 22 s (11,154 k-points) on 16 vCPUs."]}}